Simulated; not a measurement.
{"formula": "Y2Si2O7", "space_group": "P2_1/c", "property": "barrier to an ion's migration", "of": {"ion": "Y", "charge": 3, "mechanism": "vacancy", "path": "the easiest"}, "method": {"name": "r²SCAN in a supercell, on paths from nudged elastic bands in the learned potential PET-MAD", "program": "The DFT code, with UPET 0.3.1 and ASE 3.30 for the paths"}, "notes": ["The barrier is the least energy, above the lowest form of one isolated vacancy, at which the hops that were found join into an endless path. The energy to make the vacancy, its binding to other defects, and zero-point motion are left out.", "The supercell has 88 atoms and repeats every 10.4 Å, with the crystal's lattice held. The vacancy is made by removing Y³⁺, against a uniform background charge, so no polaron goes with it. A real vacancy may take a lower charge than that.", "The potential's own figures and the size corrections come from structures that the learned potential PET-MAD relaxed and DFT didn't. The potential was trained on r²SCAN, and has no notion of charge.", "Each energy has its own size correction, for the strain between the defect and its periodic copies, which the potential finds in a cell of 264 atoms. By a sum over point charges, the charge's interaction with its copies makes the barrier too high by about 3.0 eV divided by the static permittivity, which wasn't calculated.", "The search follows a limited number of forms and hops, and can miss a lower path.", "Fixed settings of the search for hops, unless a run says otherwise: BFGS relaxes the defect's forms to 0.015 eV/Å or for 150 steps, whichever comes first. Each hop is first relaxed halfway along, in up to 5 of the roomiest ways past the atoms in between. Only hops that may bear on a barrier, and a few more, get a band, by one of those ways. Another way gets one only if its middle lies below that band's top, so a lower way can be missed. A band starts with 5 to 9 images between its ends, and has springs of 1 eV/Å² and the improved tangent. FIRE moves it to 0.3 eV/Å or for 25 steps, and then, with its top image climbing and looser limits for the others, to 0.04 eV/Å or for 80 steps. A band that passes a resting place is split there. A top image that hasn't settled is then moved on its own, by BFGS. A hop is given up if its ends relax to other places, if over 0.12 eV/Å is left on its top image, or if an atom jumps over 2.2 Å between images. In a larger cell BFGS relaxes each form and saddle to 0.01 eV/Å or for 110 steps, with a saddle kept from moving along its unstable mode, or along its band if none is found. It counts as lost there if its fastest atom's distance to one of its 4 nearest neighbours changes by over 0.3 Å. Any band still running 120 minutes into the search is stopped, and so is any relaxation at 180 minutes.", "Fixed settings of the denser bands in PET-MAD: up to 12 hops that still have no saddle, and may decide the easiest path or the barrier that was asked for, get such bands from two starts, and keep the lower. Those have 7 to 35 images between their ends, whatever number the run has set, and springs of 5 eV/Å². FIRE moves them whole for up to 250 steps, and only then do their top images climb, by BFGS. They are given up 220 minutes into the search, and in this potential the search's other two limits on time are 180 minutes longer than usual.", "Fixed settings of DFT's correction of a hop: it takes up to 10 quasi-Newton steps, which start from the potential's force constants and move no atom over 0.2 Å. They end once the next is predicted to change the energy by under 0.02 eV, or 0.06 after the last that is allowed, and that change is added. A saddle whose first forces reach 0.15 eV/Å (rms) is also tested by a step off it, if any step is left.", "The remaining notes are on the crystal's structure and ground state.", "The gap in r²SCAN is typically 20 to 30% too narrow, by our tests."], "values": {"barrier_eV": 1.64, "path_crosses_the_crystal": "along a", "hops_calculated_in_DFT": [{"between": "two Y sites", "length_Å": 4.7, "direction": "along a", "saddle_above_the_lowest_form_eV": 1.64}], "neighbours_of_the_moving_ion": {"at_the_limiting_saddle": "5 O at 2.24 to 2.53 Å, 2 more O at 2.69 to 2.76 Å and 3 Si at 2.90 to 3.12 Å", "nearest_other_atom_there": "O at 2.96 Å", "nearest_O_there_had_they_not_moved": "1.61 to 2.73 Å", "nearest_O_when_it_is_on_its_lattice_site": "6 at 2.25 to 2.33 Å"}, "size_correction_in_the_barrier_eV": -0.08, "by_the_learned_potential_alone": {"barrier_eV": 1.59, "energies_along_the_limiting_hop_without_size_correction_eV": [0.02, 0.41, 1.13, 1.34, 1.34, 1.4, 1.54, 1.67, 1.04, 0.25, 0.02], "limiting_hop_bows_by_Å": 0.2}}, "structure": {"cell": {"a": 4.701, "b": 10.852, "c": 5.595, "beta": 96.09}, "sites": [["Y", "4e", 0.388, 0.1507, 0.5927], ["Si", "4e", 0.1405, 0.6118, 0.3566], ["O", "2a", 0, 0, 0], ["O", "4e", 0.1178, 0.2019, 0.2512], ["O", "4e", 0.2946, 0.5513, 0.135], ["O", "4e", 0.3771, 0.6823, 0.5399]], "relaxed_in": "r²SCAN", "starting_structure": "a calculated one from the Materials Project"}, "ground_state": {"method": "r²SCAN", "program": "dft", "energy_above_hull_meV_per_atom": 0, "magnetic_order": "none"}, "notes_on_the_results": {"notes": ["On the potential's vacancy and saddle, r²SCAN found forces of 0.63 eV/Å (rms). Relaxing them in r²SCAN moved atoms by up to 0.24 Å. That took 3 steps for the vacancy and 3 steps for the saddle.", "Of 9 candidate hops, the potential has a finished band for 3. The search dropped 2 of the 9 beforehand, for lying over about 5 eV halfway or for sliding to another resting place. With no correction for the cell's size, it has the limiting hop's top at 1.67 eV. The lowest hops that this calculation left to the potential are one of 3.62 Å, with its top at 2.07 eV; one of 3.53 Å in the bc plane, at 2.38 eV. Those with no finished band include one of 6.11 Å, whose roughly relaxed middle lies at 3.81 eV.", "Joining hops into one network in all three directions takes 2.34 eV without a size correction, by a calculation that rests partly on structures which only the potential relaxed.", "In the supercell the potential has 1.67 eV for the saddle that limits its own easiest path, and on the same structures, with no atom moved, a second potential, PET-OMat, has 1.58 eV."]}, "run_times": {"this_property": ["The learned potential PET-MAD, relaxations and nudged elastic bands for a vacancy's hops, then single points of the smaller cell in PET-OMat (87 atoms, at least 3 paths, minima and saddles relaxed again with 263 atoms): 16 min on 16 vCPUs (AMD EPYC).", "The learned potential PET-MAD, finite-difference Hessian to precondition DFT's steps, 2 runs (87 atoms): 2.4 min each on 4 vCPUs (AMD EPYC).", "r²SCAN single point, 9 runs (87 atoms, 1 k-point, charged cell): 21 to 27 s each on 4 vCPUs (AMD EPYC), summing to 3.5 min.", "Together these used 4.8 vCPU-hours."]}}